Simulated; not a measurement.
{"formula": "LuAsP4", "space_group": "P2_1/m", "property": "Bader charges", "method": {"name": "r²SCAN, with Bader's analysis of the density", "program": "our DFT code", "known_error": "In our tests on over 100 crystals, our DFT code's and VASP's mean charges of an element differed by 0.01 e in the median, and by about 0.3 e at most, in perchlorates, where our DFT code's match a calculation with all the electrons."}, "notes": ["Sites are numbered by element in the order of the structure's list, and are given only where an element's atoms differ by 0.05 e or more.", "A Bader charge is not an oxidation state: in a salt it's usually smaller, and in an alloy it also counts how the atoms share the space.", "Our own script averages the atoms' charges, and gives any maximum of the density on a bond between two like atoms of a non-metal or metalloid to those atoms."], "caution": "The crystal's structure or ground state is in some doubt; see the notes after the results.", "structure": {"cell": {"a": 4.953, "b": 9.42, "c": 5.342, "beta": 102.05}, "sites": [["Lu", "2e", 0.0161, 0.25, 0.1569], ["As", "2e", 0.746, 0.25, 0.6144], ["P", "4f", 0.2851, 0.0257, 0.9053], ["P", "4f", 0.3825, 0.0904, 0.5455]], "relaxed_in": "r²SCAN", "starting_structure": "a calculated one, made by putting other elements into a structure from the Materials Project or the Crystallography Open Database and relaxing it with the learned potential PET-OMat"}, "values": {"mean_charges_e": {"Lu": 1.83, "As": -0.36, "P": -0.37}, "charges_of_unlike_sites_e": {"P1": -0.47, "P2": -0.27}, "mean_basin_volumes_Å3": {"Lu": 15.4, "As": 24.4, "P": 20.5}}, "ground_state": {"method": "r²SCAN", "program": "our DFT code", "energy_above_hull_meV_per_atom": 27, "magnetic_order": "none"}, "notes_on_the_results": {"notes": ["The remaining notes are on the crystal's structure and ground state.", "In r²SCAN, a gap as narrow as this crystal's is often half the real one, or less."]}, "run_times": {"this_property": ["Our DFT code, r²SCAN single point with Bader charges (12 atoms, 168 k-points): 50 s on 4 vCPUs (Intel Xeon)."]}}